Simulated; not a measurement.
{"formula": "Ta3O7F", "space_group": "Cmmm", "property": "effective masses", "method": {"name": "r²SCAN without spin–orbit coupling or phonons, as the bare bands' conductivity masses, averaged over each edge's carriers at 300 K", "program": "The DFT code and BoltzTraP2 26.3.1", "known_error": "In our tests against HSE06 with spin–orbit coupling, r²SCAN's mean masses were 8% off for the electrons of 12 semiconductors and 13% off for the holes of nine, which were mostly too light."}, "notes": ["A carrier's mass is the harmonic mean over directions.", "The distance to the next band is the least at one k-point, among the states within 0.1 eV of the edge.", "Coordinates of k are in the reciprocal axes of the conventional cell.", "The remaining notes are on the crystal's structure and ground state.", "The gap in r²SCAN is typically 20 to 30% too narrow, by our tests."], "caution": "The crystal's structure or ground state is in some doubt; see the notes after the results.", "values": {"electron_mass_mₑ": 0.62, "electron_masses_by_direction_mₑ": {"along c": 0.41, "along b": 0.74, "along a": 0.96}, "electron_density_of_states_mass_mₑ": 0.66, "effective_density_of_conduction_states_at_300_K_per_cm3": 1.3e+19, "conduction_bottom_at": "zone-boundary point k = (0, 1, 0)", "distance_to_the_next_conduction_band_eV": 0.57, "hole_mass_mₑ": 2.9, "hole_masses_by_direction_mₑ": {"along b": 2.0, "along a": 3.6, "along c": 3.7}, "hole_density_of_states_mass_mₑ": 8.9, "effective_density_of_valence_states_at_300_K_per_cm3": 6.7e+20, "valence_top_at": "zone-boundary point k = (0, 1, 0)", "distance_to_the_next_valence_band_eV": 0.01}, "structure": {"cell": {"a": 6.625, "b": 10.353, "c": 3.901}, "sites": [["Ta", "2a", 0, 0, 0], ["Ta", "4i", 0, 0.3162, 0], ["O", "2b", 0.5, 0, 0], ["O", "4j", 0, 0.2998, 0.5], ["O", "8p", 0.1898, 0.1415, 0], ["F", "2d", 0, 0, 0.5]], "relaxed_in": "r²SCAN", "starting_structure": "a calculated one from the Alexandria database"}, "ground_state": {"method": "r²SCAN", "program": "dft", "energy_above_hull_meV_per_atom": 62, "magnetic_order": "none"}, "notes_on_the_results": {"notes": ["The remaining notes are on the crystal's structure and ground state.", "The crystal lies 62 meV per atom above another structure of this formula, one from the Materials Project in space group Cmmm too but with its atoms arranged differently."]}, "run_times": {"this_property": ["r²SCAN single point with band energies, 3 runs (11 atoms, 72 k-points): from 7 s (bands at 1 k-point) to 11 s (bands at 67 k-points) on 4 vCPUs (AMD EPYC), summing to 28 s.", "r²SCAN single point with band energies, 4 runs (11 atoms, 72 k-points): from 9 s (bands at 285 k-points) to 10 s (bands at 320 k-points) on 16 vCPUs (AMD EPYC), summing to 38 s.", "BoltzTraP2, band interpolation and Boltzmann transport (11 atoms, 5 bands, 645 irreducible k-points): 41 s on 4 vCPUs (AMD EPYC).", "Together these used 15 vCPU-minutes."]}}